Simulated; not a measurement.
{"formula": "Mn2NiGaC", "space_group": "P4/mmm", "property": "magnetic moments under pressure", "method": {"name": "r²SCAN, from cells of slightly less and more volume with the shape and atoms relaxed, at 0 K", "program": "dft", "known_error": "In our tests of r²SCAN on three strongly magnetic metals, the net moment's fall with pressure was within 12% of the measured one in two of them, but three times too small in YFe₂, and in 29 crystals whose d ln m/d ln V was 1 or more, another meta-GGA found no magnetic order in half, and typically differed by a factor of two in the rest."}, "notes": ["r²SCAN can give V, Cr or Mn moments that are too large, or that the real metal lacks, and may then make it far too soft. In one test, on ten metals in which a third or more of the atoms were of those elements and had at least 1 μB, three bulk moduli were 24 to 43% below the measured ones, and the rest within 18%.", "The remaining notes are on the crystal's structure and ground state.", "r²SCAN can give a metal moments that are too large, or that the real one lacks, and can choose the wrong order."], "structure": {"cell": {"a": 3.927, "c": 3.778}, "sites": [["Mn", "2e", 0, 0.5, 0.5], ["Ni", "1a", 0, 0, 0], ["Ga", "1c", 0.5, 0.5, 0], ["C", "1b", 0, 0, 0.5]], "relaxed_in": "r²SCAN", "starting_structure": "a calculated one from the Alexandria database"}, "values": {"log_moment_slope_with_log_volume": 1.53, "hydrostatic_bulk_modulus_GPa": 117}, "ground_state": {"method": "r²SCAN", "program": "dft", "energy_above_hull_meV_per_atom": 114, "magnetic_order": "antiferromagnetic"}, "notes_on_the_results": {"notes": ["With 2% less and more volume (steps of 0.02 in ln V), and the shape and atoms relaxed, in the same magnetic order, the pressure changes by +2.42 and −2.26 GPa, which is a bulk modulus of 117 GPa. Each 1% of volume changes a by 0.40% and c by 0.20%.", "The integral of the spin density's size, which is 1.36 μB per atom, changes by −3.18% when squeezed and by +2.95% when stretched, so d ln m/d ln V is 1.53."]}, "run_times": {"this_property": ["r²SCAN relaxation in a fixed cell, 5 runs (20 atoms, 8×8×8 k-mesh, spin-polarised): from 37 s (1 step) to 61 s (3 steps) on 16 vCPUs (Intel Xeon), summing to 4.1 min."]}}